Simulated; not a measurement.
{"formula": "Li3AgPu2Se6", "space_group": "C2/m", "property": "band gap", "method": {"name": "HSE06, without phonons or spin–orbit coupling", "program": "dft", "known_error": "We have no test on such magnets, and in our tests on four magnetic dioxides of actinides HSE06 missed the measured gap by 0.3 eV on average."}, "notes": ["Whether the gap is direct is judged in the zone of the magnetic cell, which is twice as large as the crystal's primitive cell and folds its bands.", "Spin–orbit coupling, which is left out, splits a partly filled f shell, and may change this gap markedly.", "The remaining notes are on the crystal's structure and ground state.", "A partly filled 5f shell has several states in r²SCAN, and a calculation can end in one that is up to 0.1 eV per atom above the lowest, with another gap and another ranking of the magnetic orders.", "r²SCAN puts the filled 5f levels of plutonium too high and the empty ones too low, so the real gap may be much wider than r²SCAN's.", "r²SCAN can choose the wrong magnetic order, or give one to a crystal that really has none."], "caution": "The crystal's structure or ground state is in some doubt; see the notes after the results.", "structure": {"cell": {"a": 6.962, "b": 12.21, "c": 6.872, "beta": 110.17}, "sites": [["Li", "2a", 0, 0, 0], ["Li", "4g", 0, 0.3362, 0], ["Ag", "2d", 0, 0.5, 0.5], ["Pu", "4h", 0, 0.1659, 0.5], ["Se", "4i", 0.241, 0, 0.7592], ["Se", "8j", 0.2459, 0.1713, 0.249]], "relaxed_in": "r²SCAN", "starting_structure": "a calculated one from the Alexandria database"}, "values": {"band_gap_eV": 0.78, "gap_type": "indirect", "least_direct_gap_eV": 0.98, "band_gap_with_spin_orbit_eV": null}, "ground_state": {"method": "r²SCAN", "program": "dft", "energy_above_hull_meV_per_atom": 26, "band_gap_eV": 0.23, "band_gap_with_spin_orbit_eV": 0.24, "magnetic_order": "antiferromagnetic"}, "notes_on_the_results": {"notes": ["HSE06 with spin–orbit coupling isn't set up here for magnets. The change that the coupling makes in r²SCAN would leave a gap of 0.79 eV, but what it does to this partly filled shell there needn't hold in HSE06.", "The remaining notes are on the crystal's structure and ground state.", "The ground state's moments on plutonium are the spins alone, without the orbital moments that spin–orbit coupling brings. The real moments on plutonium, and their order, may be quite different, or they may vanish.", "The ground state's band edges weren't searched for again with spin–orbit coupling, so its gap with that may be too wide.", "A run with spin–orbit coupling can settle in several states, so it was started both afresh and from the saved density of a run without the coupling. The start from the density gives the values with the coupling, since it ended 11 meV per Pu atom below the fresh start, which had a gap of 0.21 eV. These starts can't rule out a still lower state. Each run that read the density was on the DFT code, and its time includes a repeat of the run that saved it."]}, "run_times": {"this_property": ["HSE06 single point with band energies, 3 runs (24 atoms, 18 k-points, spin-polarised): from 22 min (bands at 5 k-points) to 37 min (bands at 4 k-points) on 32 vCPUs (Intel Xeon), summing to 85 min.", "PBEsol+U single point, 2 runs (24 atoms, 9 k-points, spin-polarised): 27 s to 5.3 min each on 4 vCPUs (Intel Xeon).", "PBEsol+U search for the lowest filling of the orbitals (24 atoms, 9 k-points, spin-polarised, light settings): 3.6 min on 4 vCPUs (Intel Xeon).", "Together these used 46 vCPU-hours."]}}